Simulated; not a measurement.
{"formula": "MgZn4Sn", "space_group": "F-43m", "property": "relaxed structure and formation energy", "method": {"name": "r²SCAN", "program": "dft", "known_error": "On alloys and other crystals with few anions or none in our tests, it missed measured formation enthalpies by 0.05 eV per atom and volumes by 1.5% on average. Its competing phases and elements may have used any of our builds. Put on one zero, their energies agreed within 0.13 meV per atom in nine of ten, but about one magnetic run in fifty ended in another state."}, "notes": ["A learned potential took the relaxation's first steps, and DFT finished it. No distortion of lower symmetry was looked for, except any that an order of spins or orbitals brings, so the crystal may be unstable against one.", "The values with spin–orbit coupling rest on a further run, with no atom moved. All the others leave it out.", "The hull is built from a list of measured and predicted phases of these elements, in the same method. Most of those were relaxed by a learned potential and then loosely by DFT, which in a few left the potential's cell as it was.", "The states at the Fermi level are averaged over about 0.1 eV.", "The formation energy is relative to hcp Mg, hcp Zn and grey Sn.", "Our list of phases has no other structure of this formula, so none was compared.", "r²SCAN puts grey tin, the reference for Sn, about 0.1 eV per atom too far below white tin, the metal (against the real difference in Mehl et al., arXiv:2010.07168). So a metal's formation energy can be about 0.1 eV too high for each Sn atom, as our fit to measured intermetallics also finds, with a wide scatter. That changes its energy above the hull only where elemental Sn is a competing phase."], "structure": {"cell": {"a": 7.471}, "sites": [["Mg", "4a", 0, 0, 0], ["Zn", "16e", 0.6258, 0.6258, 0.6258], ["Sn", "4c", 0.25, 0.25, 0.25]], "relaxed_in": "r²SCAN", "before_relaxation": {"source": "a calculated one from the Alexandria database", "space_group": "F-43m", "cell": {"a": 7.603}, "sites": [["Mg", "4a", 0, 0, 0], ["Zn", "16e", 0.6257, 0.6257, 0.6257], ["Sn", "4c", 0.25, 0.25, 0.25]]}}, "values": {"formation_energy_eV_per_atom": 0.039, "energy_above_hull_meV_per_atom": 126, "cohesive_energy_eV_per_atom": 1.77, "band_gap_eV": 0.0, "states_at_fermi_level_per_eV_per_atom": 0.32, "unenhanced_sommerfeld_coefficient_mJ_per_K2_per_mol_of_atoms": 0.76, "density_g_per_cm3": 6.44, "volume_Å3_per_atom": 17.37, "magnetic_order": "none", "formation_energy_with_spin_orbit_eV_per_atom": 0.04, "band_gap_with_spin_orbit_eV": 0.0, "states_at_fermi_level_with_spin_orbit_per_eV_per_atom": 0.32, "dimensions_of_bonding": 3, "is_polar": false, "nearest_neighbours_Å": {"Zn–Zn": 2.62, "Mg–Zn": 3.1, "Zn–Sn": 3.1}, "neighbours": {"Mg": "12 Zn at 3.10 Å and 4 Sn at 3.23 Å", "Zn": "6 Zn (3 at 2.62 and 3 at 2.66 Å), 3 Mg at 3.10 Å and 3 Sn at 3.10 Å [icosahedron]", "Sn": "12 Zn at 3.10 Å and 4 Mg at 3.23 Å"}, "lowest_mixture_of_other_formulas": [{"formula": "Mg2Zn11", "space_group": "Pm-3", "share_of_atoms": 0.619, "formation_energy_eV_per_atom": -0.084, "structure_is_from": "the Materials Project"}, {"formula": "MgZn2", "space_group": "P6_3/mmc", "share_of_atoms": 0.214, "formation_energy_eV_per_atom": -0.165, "structure_is_from": "the Materials Project"}, {"formula": "Sn", "share_of_atoms": 0.167}], "energy_above_that_mixture_meV_per_atom": 126}, "notes_on_the_results": {"notes": ["No lower state came from starting with parallel spins."]}, "run_times": {"relaxation_and_ground_state": ["The learned potential PET-MAD, first guess at the structure, which DFT may not use (6 atoms): 11 s on 4 vCPUs (Intel Xeon).", "r²SCAN single point, 5 runs (6 atoms): from 6 s (7×7×7 k-mesh, light settings) to 9 s (7×7×7 k-mesh, spin-polarised, light settings) on 4 vCPUs (AMD EPYC), summing to 38 s.", "r²SCAN relaxation (6 atoms, 7×7×7 k-mesh, 4 steps): 8 s on 4 vCPUs (AMD EPYC).", "r²SCAN single point with band energies (6 atoms, 432 k-points, bands at 83 k-points): 11 s on 4 vCPUs (AMD EPYC).", "r²SCAN single point with density of states (6 atoms, 6×6×6 k-mesh, 12×12×12 k-mesh for the density of states): 11 s on 4 vCPUs (AMD EPYC).", "r²SCAN+SOC single point with density of states (6 atoms, 6×6×6 k-mesh, 12×12×12 k-mesh for the density of states): 9 s on 16 vCPUs (AMD EPYC).", "Together these used 7.7 vCPU-minutes."]}}